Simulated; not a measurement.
{"molecule": "Se(OiPr)2", "what": "The cross section and rate for the ionisation of diisopropoxoselenium by electrons, with its polarisability, in the gas", "formula": "C6H14O2Se", "ligands": {"OiPr": "isopropoxo"}, "about": "Each species is calculated as one molecule in vacuum, in its lowest form found. Molecules are chosen to fill series, and some have never been made.", "series": ["The ions of M(OiPr)2, in the gas", "The ions of Se(OiPr)X, in the gas", "The ions of SeX2, in the gas", "The ions of SeH₂₋ₙ(OiPr)ₙ, in the gas", "The ions of SeCl₂₋ₙ(OiPr)ₙ, in the gas", "The ions of Se(NH2)₂₋ₙ(OiPr)ₙ, in the gas", "The ions of Se(OH)₂₋ₙ(OiPr)ₙ, in the gas"], "method": {"structure": "The lowest form found of the neutral, a singlet, from starts that the learned potential OrbMol-v2 proposed. It was relaxed in ωB97X-D3(BJ), in PySCF.", "cross_section": "The binary-encounter-Bethe (BEB) model of Kim and Rudd (Phys. Rev. A 50, 3954), a formula with no fitted constant, on the binding and kinetic energies of Hartree–Fock orbitals from PySCF 2.15.1. Those are in def2-TZVP. The level with the largest share (95%) of the orbital that ωB97X-D3(BJ)'s ion lacks is moved to ωB97M-V's vertical ionisation energy, as is any that lies above that, and the others keep Hartree–Fock's energies, which are often too deep. The rates depend strongly on those levels, so they're rougher than the peak. It's the total over all the ions that a collision gives, but leaves out excitation followed by autoionisation. Orbitals of like energies are listed together. Atoms beyond Ne have that basis uncontracted, and SBKJC core potentials, after Huo and Kim (Chem. Phys. Lett. 319, 576). Ionisation from those cores is left out.", "on_G₀W₀'s_levels": "The same sum, on ωB97X-D3(BJ)'s orbitals in that basis, with their binding energies from PySCF's G₀W₀ (density-fitted, by analytic continuation), and with no level moved. Each estimates a band of the photoelectron spectrum, without spin–orbit coupling, though beyond about 20 eV a real band often breaks up into satellites. Levels that DFT puts deeper than 40 eV only keep DFT's energies, and are marked so. A level's make-up is Löwdin's, in the free atoms' orbitals.", "dipole_and_polarisability": "ωB97M-V without its VV10 term, in PySCF, with all electrons in x2c-TZVPPall and diffuse functions. The polarisability is the electronic part alone, from the dipole in small static fields."}, "checks_against_measurements": ["On 13 measured peak cross sections of main-group molecules (etchants, CO2 and halides of Si, Ga, Ge and Sn), BEB on Hartree–Fock's levels is off by a mean of 1.54 Å² (20.6%), and it misses the limits that were set beforehand (20% in values, 50% in their differences, and 85% of those with the right sign). Its mean signed error is -9.8%, and its largest is 3.71 Å². Its differences between related molecules are 38% off, and 10 of the 11 that are clearly not zero have the right sign. On those 13, BEB on G₀W₀'s levels is off by 22.7%, and misses the limits too. On 7 more (alcohols, oxides of nitrogen and C2H2), which are too few to judge, the two are off by 12.5% and 20.6%, or 16.1% and 19.5% with a rough value for SiMe4.", "The rates, and the cross sections away from the peak, aren't checked.", "On 240 measured photoelectron bands up to 20 eV, of 50 small closed-shell molecules with no metal (matched in order), G₀W₀ is off by a mean of 0.24 eV (1.6%) and at most 1.0 eV, which passes the limit of 3% that was set beforehand. On 58 measured first bands of closed shells, many with heavy atoms, G₀W₀ is off by a mean of 0.15 eV (1.3%) and at most 0.5 eV, which passes the limit of 3% that was set beforehand. Radicals' aren't checked.", "On 16 measured polarisabilities (of hydrides, halides, three metallocenes and OsO4), ωB97M-V is off by a mean of 0.31 Å³ (3.6%), which passes the limit of 6% that was set beforehand, as do its trends. It had no case like this one, so this counts as unchecked."], "vertical_ionisation_energy_eV": {"ωB97M-V": 8.37, "PBE0-D3(BJ)": 8.23, "r²SCAN-D4": 8.13, "B2GP-PLYP-D3(BJ)": 8.28, "CCSD(T)": 8.39}, "Hartree–Fock_orbitals_[binding_eV,kinetic_eV,electrons]": [[9.0, 25.2, 2, "moved to the ionisation energy"], [11.8, 48.1, 2], [11.9, 54.4, 2], [12.8, 38.7, 4], [13.7, 33.9, 4], [14.1, 34.0, 2], [14.6, 34.5, 4], [14.7, 29.5, 4], [14.9, 39.8, 2], [16.4, 36.9, 4], [16.7, 30.4, 2], [17.2, 34.9, 4], [18.6, 35.6, 2], [21.5, 38.3, 4], [24.2, 32.3, 2], [25.5, 35.1, 4], [28.5, 38.1, 4], [36.5, 69.3, 2], [37.4, 62.8, 2], [305.8, 435.9, 12], [559.9, 794.5, 4]], "BEB_cross_section_Å²": {"10 eV": 0.386, "12 eV": 0.864, "15 eV": 2.39, "20 eV": 6.94, "30 eV": 14.1, "50 eV": 20.4, "70 eV": 22.0, "100 eV": 21.7, "200 eV": 17.4, "500 eV": 10.3, "1000 eV": 6.28}, "its_peak": {"eV": 78, "Å²": 22.1}, "BEB_rate_coefficient_for_Maxwellian_electrons_m³_per_s": {"kT = 2 eV": {"value": 5.5e-16, "with_the_methods'_highest_and_lowest_ionisation_energies": [5.4e-16, 6.2e-16]}, "kT = 3 eV": {"value": 4e-15, "with_the_methods'_highest_and_lowest_ionisation_energies": [4e-15, 4.3e-15]}, "kT = 5 eV": {"value": 2.6e-14, "with_the_methods'_highest_and_lowest_ionisation_energies": [2.6e-14, 2.7e-14]}, "kT = 10 eV": {"value": 1.4e-13, "with_the_methods'_highest_and_lowest_ionisation_energies": [1.4e-13, 1.4e-13]}}, "on_G₀W₀'s_levels": {"G₀W₀_levels_[binding_eV,kinetic_eV,electrons,make-up]": [[8.5, 27.9, 2, "82% Se 4p"], [10.4, 59.7, 2, "67% O 2p, 25% C 2p"], [10.5, 53.4, 2, "60% O 2p"], [11.8, 39.2, 2, "40% C 2p, 32% H 1s"], [11.8, 43.3, 2, "53% C 2p, 24% O 2p"], [12.9, 34.5, 4, "48% C 2p, 34% H 1s"], [13.1, 34.2, 2, "40% C 2p, 30% H 1s"], [13.5, 39.4, 2, "46% C 2p, 29% O 2p"], [13.6, 36.2, 4, "44% C 2p, 26% H 1s"], [13.9, 29.1, 4, "58% C 2p, 34% H 1s"], [15.0, 35.4, 4, "55% C 2p"], [15.2, 33.6, 2, "38% C 2p, 26% O 2p"], [15.7, 31.5, 4, "56% C 2p"], [17.0, 35.6, 2, "40% C 2p, 33% O 2p"], [19.1, 37.6, 2, "29% C 2p, 27% H 1s"], [19.4, 41.1, 2, "26% C 2s, 26% H 1s"], [21.6, 34.9, 2, "37% Se 4s"], [22.5, 36.1, 4, "45% C 2s, 30% H 1s"], [24.6, 41.5, 2, "53% C 2s, 21% H 1s"], [25.0, 35.8, 2, "50% C 2s"], [30.7, 69.3, 2, "65% O 2s"], [31.5, 61.0, 2, "60% O 2s"], [279.9, 435.5, 12, "99% C 1s", "DFT's"], [523.4, 793.9, 4, "100% O 1s", "DFT's"]], "BEB_cross_section_Å²": {"10 eV": 0.328, "12 eV": 1.04, "15 eV": 3.34, "20 eV": 8.84, "30 eV": 16.9, "50 eV": 23.7, "70 eV": 25.1, "100 eV": 24.5, "200 eV": 19.5, "500 eV": 11.5, "1000 eV": 6.95}, "its_peak": {"eV": 75, "Å²": 25.2}, "BEB_rate_coefficient_for_Maxwellian_electrons_m³_per_s": {"kT = 2 eV": 6.5e-16, "kT = 3 eV": 5e-15, "kT = 5 eV": 3.2e-14, "kT = 10 eV": 1.7e-13}, "agreement": "Its first level, at 8.49 eV, is 1% above ωB97M-V's vertical ionisation energy. Its peak is 14% above that on Hartree–Fock's levels, and its rate at kT = 3 eV is 25% above theirs."}, "in_ωB97M-V": {"dipole_moment_D": 0.49, "mean_polarisability_Å³": 16.9}, "atoms_in_ωB97X-D3(BJ)_Å": "Se 0.000 0.000 0.000; C -1.160 0.329 -3.160; C -0.201 1.260 -2.432; C -0.246 2.687 -2.958; O -0.536 1.340 -1.027; H -2.194 0.692 -3.055; H -0.910 0.286 -4.232; H -1.108 -0.689 -2.747; H 0.828 0.865 -2.515; H -1.260 3.102 -2.849; H 0.454 3.329 -2.403; H 0.027 2.709 -4.025; C -3.090 -2.445 0.698; C -2.454 -1.065 0.630; C -3.391 -0.006 0.068; O -1.283 -1.204 -0.208; H -3.981 -2.424 1.346; H -2.380 -3.182 1.101; H -3.399 -2.773 -0.307; H -2.118 -0.760 1.638; H -4.289 0.084 0.700; H -2.894 0.974 0.022; H -3.707 -0.282 -0.951", "run_times": ["ωB97X-D3(BJ) relaxations of a neutral species, with its vibrations, and its single points in four functionals and with spin–orbit coupling, and its ions at that structure, its Hartree–Fock orbitals and its dipole in small fields, in PySCF (23 atoms): 1,899 s on 8 vCPUs (AMD EPYC).", "ωB97X-D3(BJ) single points of a neutral and its cation, with the neutral's Hartree–Fock orbitals and G0W0 levels, in PySCF (23 atoms): 328 s on 8 vCPUs (AMD EPYC)."]}